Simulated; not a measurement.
{"material": "amorphous Al₀.₆Ga₀.₄O₁.₅ on monolayer MoS₂", "family": "amorphous insulators on monolayer channels", "design": {"channel": "MoS2", "host": "Al", "guest": "Ga", "share": 0.4, "nitrogen": 0}, "what": "one periodic stack of amorphous Al₀.₆Ga₀.₄O₁.₅ and monolayer MoS₂, with two interfaces", "formula": "Al32Ga22Mo12H8O85S24", "method": "A stack is periodic, with one perfect trigonal prismatic sheet of 12 formula units between the two faces of a film of the insulator. The film was melted and quenched alone by the learned potential PET-MAD, with every mass set to 25 u, and four hydrogens on each face, which extra anions balance (two H₂O in an oxide). Restraints kept it within 21 Å, the anions apart, and each hydrogen on an anion near its face. That potential, with D3's dispersion, laid the sheet on the film and set the stack's height. Then r²SCAN+rVV10 relaxed its atoms for up to about eight steps at Γ, and r²SCAN at one other k-point lined up the sheet and the film's middle by the potentials at their atoms. The insulator's edges are medians over 6 cells of the glass alone, which PET-MAD quenched and r²SCAN relaxed. They are from PBE0 with 1/ε∞ of exact exchange, in one snapshot of PET-MAD's zero-point and 300 K vibrations. The sheet is cut from the 2H crystal, as r²SCAN+rVV10 relaxes that. Its edges are the free sheet's in HSE06, each moved as spin–orbit coupling moves r²SCAN's. The code is our DFT code, but for the crystal, the spin–orbit shifts and the glass's ε∞, which are VASP's.", "check_against_measurements": {"summary": "This method failed its check, against 20 barriers for holes by photoemission on MoS₂ and WS₂ of one or more layers. A change of insulator was 1.31 eV off (root mean square), where 0.5 was allowed and predicting no change gives 1.28. The values were 1.0 eV off, and the worst, one each of TiO₂ and ZnO, 2.5 eV. Three changes of channel on silica were 0.95 eV off, against 0.57. Six conduction edges by internal photoemission were from 0.4 eV too low to 1.4 eV too high. These figures are from before hydrogen was tethered to the anions in the melt. The channel's gap, which the barrier for electrons subtracts, is unchecked, as are the density, the permittivity and the bonds.", "properties": {}}, "caveats": ["The barriers rest on the dipoles of the film's faces, which the potential and the assumed amount of hydrogen set, and the standard errors leave that out. The potential feels no long-range field, and nothing keeps a film unpolarised. So a stack's barriers are for the film's middle, between faces whose own can differ by 2 eV. An insulator that is grown on a sheet may meet it quite differently, and its screening of the sheet's gap isn't included.", "A stack has a gap if r²SCAN gives it over 0.3 eV at its one k-point. The others are averaged in, and the mean is unsound if they are the majority.", "By our own rule, a cell is partly crystallised if its cations' strongest Bragg peak is over half a perfect crystal's. Glassy ones have 0.15 to 0.4 of it, and some lie between.", "The hybrid's gaps of these glasses can miss those of real films by about 2 eV either way. Silica's is 9.9 eV against a measured 8.9 (Afanas'ev and Stesmans, 2000).", "The quick quench leaves defects in some films, such as molecules of water, or silicon with under four anions."], "against_photoemission": "This very pair wasn't compared. In the check's Al₂O₃ on monolayer MoS₂, the insulator's conduction edge over the channel's valence edge is 0.31 eV above one group's measured value, and the barrier for holes is 0.61 eV below one group's measured value. In the check's Al₂O₃ on multilayer MoS₂, the barrier for holes is within 0.1 eV of the median of 2 series of measurements (whose values span 0.0 eV). In the check's Al₀.₇₁Hf₀.₂₉O₁.₆₅ on multilayer MoS₂, the barrier for holes is 0.25 eV below one group's measured value. This design may miss by another amount.", "this_stack": {"electron_barrier_ev": 1.862, "hole_barrier_ev": 2.136, "r2scan_gap_at_one_k_point_ev": 1.835}, "mean_of_all_stacks": {"electron_barrier_ev": 1.275, "hole_barrier_ev": 2.723, "percent_with_a_gap": 100.0}, "partly_crystallised": false, "strongest_bragg_peak_of_the_cations": 0.324, "closest_pair_across_without_hydrogen": {"atoms": "S–Ga", "angstrom": 2.51}, "hydrogens_on_no_anion": 0, "oxygens_with_two_or_more_hydrogens": 0, "quench_ps": 15.0, "structure_from_learned_potential": {"lattice_angstrom": [[11.0, 0.0, 0.0], [-5.5, 9.526, 0.0], [0.0, 0.0, 26.244]], "sites_fractional": [["Mo", 0.1593, 0.6742, 0.0483], ["S", 0.8264, 0.3414, 0.9879], ["S", 0.8274, 0.3426, 0.1057], ["Mo", 0.3254, 0.0075, 0.0478], ["S", 0.994, 0.6749, 0.9891], ["S", 0.9917, 0.674, 0.1074], ["Mo", 0.1579, 0.1753, 0.0483], ["S", 0.8245, 0.841, 0.9888], ["S", 0.8243, 0.841, 0.1073], ["Mo", 0.3249, 0.5084, 0.0481], ["S", 0.9908, 0.1734, 0.9888], ["S", 0.991, 0.1749, 0.1072], ["Mo", 0.4923, 0.8414, 0.048], ["S", 0.1598, 0.5089, 0.9886], ["S", 0.1585, 0.5077, 0.1072], ["Mo", 0.4916, 0.3409, 0.0475], ["S", 0.1574, 0.0087, 0.9894], ["S", 0.1583, 0.0079, 0.1072], ["Mo", 0.6578, 0.6747, 0.0479], ["S", 0.3249, 0.3416, 0.9888], ["S", 0.3257, 0.3418, 0.1071], ["Mo", 0.8244, 0.0075, 0.048], ["S", 0.4908, 0.6746, 0.9889], ["S", 0.4915, 0.675, 0.1074], ["Mo", 0.6592, 0.1739, 0.0474], ["S", 0.3256, 0.8407, 0.9889], ["S", 0.3259, 0.8419, 0.1073], ["Mo", 0.8266, 0.5083, 0.0473], ["S", 0.4916, 0.1741, 0.9883], ["S", 0.4921, 0.1747, 0.1066], ["Mo", 0.9907, 0.84, 0.0482], ["S", 0.6591, 0.5088, 0.9883], ["S", 0.6588, 0.5075, 0.1066], ["Mo", 0.9933, 0.3418, 0.0474], ["S", 0.6587, 0.0068, 0.9883], ["S", 0.6588, 0.0083, 0.1071], ["Ga", 0.017, 0.9819, 0.341], ["O", 0.3035, 0.5563, 0.6079], ["O", 0.4999, 0.2872, 0.5609], ["Ga", 0.5409, 0.6032, 0.7315], ["Al", 0.6148, 0.1799, 0.2619], ["O", 0.1965, 0.8956, 0.6742], ["O", 0.8287, 0.0322, 0.5568], ["O", 0.3819, 0.5943, 0.4252], ["O", 0.3696, 0.5519, 0.7048], ["Al", 0.2262, 0.8514, 0.736], ["O", 0.7113, 0.3144, 0.3063], ["O", 0.638, 0.0065, 0.7511], ["O", 0.6245, 0.0888, 0.5992], ["Al", 0.8659, 0.0096, 0.4922], ["O", 0.1626, 0.7118, 0.5063], ["Ga", 0.1074, 0.4485, 0.6168], ["Al", 0.2457, 0.3705, 0.7004], ["O", 0.7345, 0.2367, 0.7146], ["O", 0.5641, 0.598, 0.3428], ["Al", 0.0114, 0.7171, 0.2919], ["Al", 0.5654, 0.0148, 0.459], ["O", 0.3018, 0.6137, 0.3233], ["O", 0.1016, 0.0318, 0.8128], ["O", 0.4058, 0.8556, 0.4676], ["Al", 0.9462, 0.9969, 0.6471], ["O", 0.9128, 0.4619, 0.4918], ["O", 0.6458, 0.448, 0.4698], ["O", 0.5534, 0.5446, 0.62], ["O", 0.3228, 0.9181, 0.3389], ["O", 0.4638, 0.8239, 0.6663], ["O", 0.9193, 0.6777, 0.6683], ["Ga", 0.3552, 0.4571, 0.4711], ["Al", 0.1047, 0.9723, 0.5527], ["O", 0.5305, 0.2807, 0.7434], ["O", 0.8151, 0.8295, 0.625], ["O", 0.822, 0.8504, 0.3646], ["Ga", 0.7529, 0.6491, 0.8695], ["O", 0.6832, 0.425, 0.6471], ["Ga", 0.0217, 0.8435, 0.8283], ["O", 0.8502, 0.0899, 0.6569], ["Al", 0.8257, 0.4795, 0.3347], ["Ga", 0.1802, 0.0911, 0.4511], ["O", 0.6158, 0.6856, 0.8776], ["O", 0.274, 0.7191, 0.7319], ["O", 0.9354, 0.7402, 0.8833], ["O", 0.7026, 0.6413, 0.7042], ["Al", 0.9977, 0.2209, 0.4009], ["Ga", 0.2633, 0.6571, 0.459], ["O", 0.0333, 0.0124, 0.4992], ["Al", 0.1873, 0.8401, 0.3882], ["O", 0.9591, 0.2001, 0.4687], ["Ga", 0.2199, 0.1186, 0.8679], ["O", 0.9753, 0.0418, 0.283], ["O", 0.0095, 0.5619, 0.3165], ["Al", 0.5722, 0.1384, 0.7591], ["O", 0.3727, 0.2783, 0.8455], ["Al", 0.3031, 0.6546, 0.6702], ["O", 0.2207, 0.0928, 0.3132], ["O", 0.2267, 0.9527, 0.4403], ["O", 0.573, 0.0833, 0.3974], ["Ga", 0.8765, 0.6889, 0.738], ["Al", 0.7137, 0.6188, 0.5055], ["O", 0.8145, 0.3651, 0.3937], ["O", 0.148, 0.2455, 0.8744], ["Al", 0.4919, 0.9521, 0.3485], ["O", 0.4999, 0.4975, 0.7912], ["O", 0.8857, 0.0762, 0.7617], ["O", 0.1378, 0.6256, 0.6402], ["O", 0.6993, 0.4678, 0.8519], ["O", 0.3226, 0.2888, 0.6668], ["Ga", 0.7272, 0.9352, 0.387], ["O", 0.6759, 0.205, 0.2012], ["O", 0.3363, 0.2756, 0.4637], ["O", 0.0946, 0.356, 0.675], ["O", 0.8269, 0.6306, 0.2923], ["O", 0.3823, 0.9122, 0.5694], ["Al", 0.2746, 0.3688, 0.8264], ["O", 0.0659, 0.0373, 0.6994], ["Al", 0.7239, 0.2049, 0.3593], ["O", 0.4243, 0.095, 0.2481], ["O", 0.0709, 0.1049, 0.3982], ["O", 0.3142, 0.5346, 0.8435], ["O", 0.0543, 0.8317, 0.3484], ["O", 0.0649, 0.7822, 0.7689], ["Al", 0.4588, 0.106, 0.5716], ["Ga", 0.9712, 0.6463, 0.5246], ["Al", 0.4898, 0.6296, 0.8319], ["O", 0.2024, 0.4783, 0.4965], ["Ga", 0.5406, 0.3495, 0.8101], ["Ga", 0.0654, 0.1138, 0.7602], ["O", 0.1398, 0.8333, 0.2515], ["O", 0.0916, 0.3901, 0.3834], ["Al", 0.1411, 0.5457, 0.3518], ["Al", 0.0803, 0.7495, 0.6364], ["Ga", 0.8129, 0.1618, 0.5965], ["O", 0.6477, 0.235, 0.8163], ["Al", 0.7367, 0.849, 0.5701], ["O", 0.824, 0.5037, 0.7612], ["O", 0.5544, 0.7555, 0.7773], ["O", 0.7096, 0.9778, 0.4557], ["O", 0.763, 0.8054, 0.5096], ["O", 0.9464, 0.3991, 0.8416], ["Al", 0.7406, 0.668, 0.3443], ["O", 0.5423, 0.8325, 0.367], ["Ga", 0.4926, 0.3437, 0.6272], ["Al", 0.8116, 0.4915, 0.4392], ["O", 0.0576, 0.8007, 0.5746], ["Al", 0.5075, 0.9022, 0.6056], ["O", 0.8342, 0.126, 0.3679], ["Al", 0.2656, 0.9747, 0.2842], ["O", 0.965, 0.3302, 0.5736], ["Al", 0.4635, 0.5968, 0.5792], ["Al", 0.796, 0.1202, 0.7165], ["O", 0.2024, 0.3004, 0.7645], ["Ga", 0.0069, 0.3675, 0.5004], ["O", 0.8344, 0.7902, 0.7929], ["O", 0.8775, 0.6653, 0.4706], ["Al", 0.2936, 0.8935, 0.5074], ["Al", 0.4425, 0.6419, 0.3598], ["O", 0.5339, 0.1275, 0.4994], ["O", 0.1695, 0.6751, 0.4019], ["O", 0.558, 0.7865, 0.5786], ["O", 0.2085, 0.9488, 0.8768], ["Ga", 0.5032, 0.2839, 0.4919], ["O", 0.2773, 0.0396, 0.5325], ["O", 0.789, 0.6025, 0.5651], ["O", 0.0965, 0.0579, 0.6071], ["O", 0.4999, 0.5498, 0.5185], ["Ga", 0.4666, 0.8507, 0.7394], ["O", 0.7585, 0.983, 0.859], ["Ga", 0.2386, 0.0876, 0.6579], ["Ga", 0.7512, 0.9075, 0.7975], ["Al", 0.8026, 0.4042, 0.8203], ["O", 0.6153, 0.0596, 0.3044], ["Ga", 0.7071, 0.3871, 0.7104], ["O", 0.4162, 0.1362, 0.6359], ["O", 0.7849, 0.5661, 0.3825], ["O", 0.3976, 0.9822, 0.7572], ["Al", 0.7482, 0.6178, 0.6326], ["H", 0.4115, 0.094, 0.2117], ["H", 0.7735, 0.267, 0.194], ["H", 0.2163, 0.1636, 0.293], ["H", 0.8786, 0.0176, 0.2812], ["H", 0.1891, 0.9087, 0.9106], ["H", 0.7554, 0.0684, 0.8537], ["H", 0.0408, 0.4768, 0.84], ["H", 0.0487, 0.2131, 0.8764]]}, "structure_after_r2scan": {"lattice_angstrom": [[11.0, 0.0, 0.0], [-5.5, 9.526, 0.0], [0.0, 0.0, 26.244]], "sites_fractional": [["Mo", 0.2005, 0.7614, 0.0357], ["S", 0.8668, 0.4288, 0.975], ["S", 0.8655, 0.4269, 0.0943], ["Mo", 0.3678, 0.095, 0.0328], ["S", 0.0354, 0.7595, 0.9763], ["S", 0.0332, 0.7627, 0.0947], ["Mo", 0.1997, 0.2632, 0.0328], ["S", 0.8657, 0.9265, 0.9736], ["S", 0.8663, 0.9268, 0.093], ["Mo", 0.3668, 0.5947, 0.0338], ["S", 0.0305, 0.2631, 0.9751], ["S", 0.0333, 0.2604, 0.0933], ["Mo", 0.5344, 0.9281, 0.034], ["S", 0.1991, 0.5953, 0.9751], ["S", 0.2009, 0.594, 0.0943], ["Mo", 0.5324, 0.4269, 0.0333], ["S", 0.1993, 0.0958, 0.9732], ["S", 0.2004, 0.0957, 0.0918], ["Mo", 0.6995, 0.7608, 0.0334], ["S", 0.367, 0.4297, 0.9734], ["S", 0.3661, 0.427, 0.0929], ["Mo", 0.866, 0.0936, 0.0337], ["S", 0.5329, 0.7615, 0.9743], ["S", 0.5339, 0.7611, 0.0933], ["Mo", 0.6998, 0.2607, 0.0341], ["S", 0.3667, 0.9253, 0.9751], ["S", 0.369, 0.931, 0.0938], ["Mo", 0.8673, 0.5946, 0.0349], ["S", 0.535, 0.2613, 0.9736], ["S", 0.532, 0.2605, 0.0929], ["Mo", 0.0324, 0.9266, 0.0335], ["S", 0.7016, 0.594, 0.9749], ["S", 0.6981, 0.5938, 0.0933], ["Mo", 0.0327, 0.4285, 0.0347], ["S", 0.7002, 0.0948, 0.974], ["S", 0.7008, 0.094, 0.0934], ["Ga", 0.0107, 0.9629, 0.3449], ["O", 0.2913, 0.5332, 0.6111], ["O", 0.4918, 0.2644, 0.5657], ["Ga", 0.5235, 0.5754, 0.7333], ["Al", 0.6094, 0.1641, 0.264], ["O", 0.1846, 0.871, 0.6763], ["O", 0.8189, 0.008, 0.5608], ["O", 0.3763, 0.5746, 0.4291], ["O", 0.3505, 0.5235, 0.7084], ["Al", 0.2152, 0.8308, 0.7383], ["O", 0.707, 0.2964, 0.3091], ["O", 0.6198, 0.9873, 0.7514], ["O", 0.6159, 0.0649, 0.6037], ["Al", 0.8559, 0.9866, 0.4961], ["O", 0.1556, 0.6926, 0.5092], ["Ga", 0.0958, 0.4247, 0.6193], ["Al", 0.2279, 0.341, 0.7038], ["O", 0.7346, 0.2221, 0.72], ["O", 0.5583, 0.581, 0.3454], ["Al", 0.006, 0.6982, 0.2958], ["Al", 0.5577, 0.9947, 0.4617], ["O", 0.2944, 0.5921, 0.3269], ["O", 0.0618, 0.0031, 0.8273], ["O", 0.3981, 0.836, 0.4698], ["Al", 0.9358, 0.9711, 0.6539], ["O", 0.9047, 0.4414, 0.4954], ["O", 0.6363, 0.4259, 0.4737], ["O", 0.5393, 0.5194, 0.626], ["O", 0.3178, 0.9, 0.3425], ["O", 0.4488, 0.7976, 0.6689], ["O", 0.9073, 0.6541, 0.6732], ["Ga", 0.3469, 0.4367, 0.4753], ["Al", 0.0942, 0.9495, 0.5573], ["O", 0.5228, 0.2619, 0.746], ["O", 0.8036, 0.8055, 0.6305], ["O", 0.8165, 0.8309, 0.3688], ["Ga", 0.7454, 0.6336, 0.8609], ["O", 0.6742, 0.4022, 0.6514], ["Ga", 0.034, 0.8234, 0.8357], ["O", 0.8398, 0.0644, 0.6619], ["Al", 0.8194, 0.4606, 0.3384], ["Ga", 0.1715, 0.0706, 0.4556], ["O", 0.6135, 0.6788, 0.8734], ["O", 0.2597, 0.6965, 0.7348], ["O", 0.9229, 0.6955, 0.8808], ["O", 0.6891, 0.6143, 0.7094], ["Al", 0.9897, 0.2005, 0.4048], ["Ga", 0.2561, 0.6369, 0.4624], ["O", 0.0242, 0.9909, 0.5035], ["Al", 0.183, 0.8219, 0.3918], ["O", 0.9496, 0.1781, 0.4724], ["Ga", 0.1995, 0.1018, 0.8776], ["O", 0.9666, 0.0193, 0.2865], ["O", 0.0032, 0.5425, 0.3203], ["Al", 0.5594, 0.1168, 0.7617], ["O", 0.3535, 0.2497, 0.8479], ["Al", 0.2882, 0.6289, 0.6736], ["O", 0.2128, 0.0722, 0.3171], ["O", 0.2201, 0.934, 0.4442], ["O", 0.5679, 0.0641, 0.3999], ["Ga", 0.8657, 0.6677, 0.7428], ["Al", 0.704, 0.5966, 0.5098], ["O", 0.8073, 0.3453, 0.3972], ["O", 0.1388, 0.2403, 0.8747], ["Al", 0.4873, 0.9339, 0.3506], ["O", 0.4732, 0.4686, 0.7942], ["O", 0.8646, 0.039, 0.766], ["O", 0.1227, 0.5995, 0.6435], ["O", 0.6778, 0.444, 0.8535], ["O", 0.3097, 0.2632, 0.6709], ["Ga", 0.72, 0.9148, 0.3903], ["O", 0.6636, 0.2006, 0.202], ["O", 0.3264, 0.2545, 0.4685], ["O", 0.0798, 0.3303, 0.6773], ["O", 0.8217, 0.6127, 0.2962], ["O", 0.3754, 0.89, 0.5718], ["Al", 0.2693, 0.3527, 0.8269], ["O", 0.0554, 0.0116, 0.7065], ["Al", 0.7186, 0.1861, 0.3619], ["O", 0.4176, 0.0777, 0.2521], ["O", 0.0632, 0.0851, 0.4023], ["O", 0.2999, 0.5166, 0.8458], ["O", 0.0495, 0.8132, 0.3522], ["O", 0.0566, 0.771, 0.7716], ["Al", 0.4495, 0.0827, 0.5758], ["Ga", 0.9647, 0.6259, 0.5274], ["Al", 0.4738, 0.6122, 0.8329], ["O", 0.193, 0.4567, 0.4998], ["Ga", 0.5214, 0.3207, 0.8134], ["Ga", 0.0477, 0.0827, 0.7684], ["O", 0.1341, 0.8141, 0.2554], ["O", 0.0837, 0.3701, 0.3876], ["Al", 0.1345, 0.5258, 0.3557], ["Al", 0.0658, 0.7237, 0.6398], ["Ga", 0.8048, 0.1371, 0.6011], ["O", 0.632, 0.2101, 0.82], ["Al", 0.7288, 0.8247, 0.5744], ["O", 0.8176, 0.4849, 0.7666], ["O", 0.5396, 0.7323, 0.7775], ["O", 0.7013, 0.9569, 0.459], ["O", 0.7534, 0.7834, 0.5132], ["O", 0.9265, 0.3721, 0.8492], ["Al", 0.7342, 0.6492, 0.3478], ["O", 0.5356, 0.8134, 0.3698], ["Ga", 0.4828, 0.319, 0.6323], ["Al", 0.8019, 0.4704, 0.4428], ["O", 0.0447, 0.7761, 0.5782], ["Al", 0.4981, 0.878, 0.6087], ["O", 0.8275, 0.1057, 0.3709], ["Al", 0.2596, 0.9559, 0.2879], ["O", 0.954, 0.3054, 0.5766], ["Al", 0.4525, 0.5724, 0.5838], ["Al", 0.7834, 0.0955, 0.7211], ["O", 0.1836, 0.2709, 0.7677], ["Ga", 0.9976, 0.3457, 0.5038], ["O", 0.8126, 0.757, 0.7978], ["O", 0.8679, 0.6437, 0.4745], ["Al", 0.2869, 0.875, 0.5101], ["Al", 0.4356, 0.6223, 0.3633], ["O", 0.5235, 0.105, 0.5027], ["O", 0.1631, 0.6559, 0.4052], ["O", 0.5499, 0.762, 0.5829], ["O", 0.2131, 0.9354, 0.8721], ["Ga", 0.4941, 0.2626, 0.4967], ["O", 0.2669, 0.0172, 0.5372], ["O", 0.7754, 0.5817, 0.5698], ["O", 0.0837, 0.0312, 0.6127], ["O", 0.4899, 0.5262, 0.5233], ["Ga", 0.4528, 0.8289, 0.7411], ["O", 0.7109, 0.9576, 0.8601], ["Ga", 0.2281, 0.0635, 0.6624], ["Ga", 0.733, 0.8753, 0.8045], ["Al", 0.7859, 0.3804, 0.8254], ["O", 0.6093, 0.0416, 0.3059], ["Ga", 0.7041, 0.3694, 0.7147], ["O", 0.4059, 0.1115, 0.6402], ["O", 0.7759, 0.5456, 0.3861], ["O", 0.3826, 0.9625, 0.7598], ["Al", 0.7356, 0.5939, 0.6374], ["H", 0.4026, 0.087, 0.2164], ["H", 0.7568, 0.2735, 0.194], ["H", 0.2177, 0.1503, 0.2987], ["H", 0.8718, 0.002, 0.2863], ["H", 0.2506, 0.902, 0.8986], ["H", 0.7228, 0.0484, 0.8511], ["H", 0.0222, 0.447, 0.846], ["H", 0.0448, 0.2249, 0.8782]]}, "definitions": "The barrier for holes is the channel's valence edge less the insulator's, and that for electrons is the insulator's conduction edge less the channel's. By our own rule, the glass's valence edge passes over one filled level for every 20 anions, which in oxides usually puts it 0.2 to 0.7 eV under the highest, and with nitrogen can put it further. Its conduction edge passes over up to as many empty levels that are spread over fewer than ten atoms.", "run_times": ["r²SCAN and HSE06 on the channel in our DFT code, 2 runs (3 to 12 atoms): 8 to 30 s each on 16 vCPUs (AMD EPYC, Intel Xeon).", "melt, quench and vibrations of the glass with PET-MAD, 6 runs (125 atoms): 2,132 to 4,314 s each on 4 vCPUs (AMD EPYC).", "r²SCAN relaxation of the glass in our DFT code, 6 runs (125 atoms): 94 to 353 s each on 16 vCPUs (AMD EPYC, Intel Xeon).", "levels of the glass in our DFT code, once with HSE06 and twice with dielectric-dependent PBE0, 6 runs (125 atoms): 272 to 484 s each on 16 vCPUs (AMD EPYC, Intel Xeon).", "melt and quench of the film with PET-MAD, 16 runs (147 atoms): 997 to 3,388 s each on 4 vCPUs (AMD EPYC, Intel Xeon).", "relaxation of the sheet on the film with PET-MAD and D3, 16 runs (183 atoms): 475 to 765 s each on 4 vCPUs (AMD EPYC).", "r²SCAN+rVV10 relaxation of the stack in our DFT code, 16 runs (183 atoms): 52 to 253 s each on 16 vCPUs (AMD EPYC, Intel Xeon)."]}